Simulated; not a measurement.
{"film": "TiSi2", "face": "C54-TiSi₂(131)", "precursor": "TiI4", "co_reactants": ["SiH2I2"], "about": "A calculated cycle of thermal atomic layer deposition (ALD), in growth on one face of the film itself, so it says nothing of nucleation on another material. Its values are calculated, and use a measurement only where they say so. The precursor and the process may never have been tried, and volatility wasn't calculated. * marks an adsorbed species, (g) a gas and (s) a solid. Formulas show which atoms are joined, and no multiple bonds.", "caveat": "In rev-vdW-DF2's tests of this slab with Cl, CO and an adatom, a finer k-mesh than the energies' moved an energy of adsorption by up to 0.01 eV (0.8%), a wider cell (where the site was the same) by 0.008 eV (0.5%), and more held layers by 0.01 eV (0.7%), where the percentages are of those energies' mean size. By rev-vdW-DF2's static energies this ending would take up more Si even at the film's Si-poor limit, so a lone fragment here binds to a face that would probably be partly covered. The film is taken to be this form of the crystal, though it may grow in another, or be amorphous.", "series": ["Thermal ALD on C54-TiSi₂(131) with SiH2I2, in which the metal's precursor changes", "Thermal ALD on C54-TiSi₂(131) from TiI4, in which the co-reactant changes", "Thermal ALD from TiI4 and SiH2I2, in which the film or its face changes"], "conditions": "TiI4 at 10 Pa for 2 s, then SiH2I2 at 100 Pa for 10 s, each followed by 5 s in vacuum.", "method": {"slab": "The slab was cut from the crystal at rev-vdW-DF2's lattice (a = 4.805, b = 8.267, c = 8.541 Å), and is 7.5 Å thick, with its lowest 50% of atoms held and Si and Ti outermost. In rev-vdW-DF2 its surface energy is 10% above that of the lowest face that was tried, (111), at chemical potentials midway between those of the film's equilibria with its two neighbouring solids.", "dft": "Plane-wave PAW DFT in our DFT code. Each adsorbed fragment and each step was calculated alone on a slab about 11 to 14 Å wide. Learned potentials proposed poses and paths, and rev-vdW-DF2 gave the structures and the adsorbates' harmonic vibrations. r²SCAN+rVV10, optB88-vdW and RPBE are single points on those. optB88-vdW is close kin to rev-vdW-DF2, so their agreement shows little. RPBE has no dispersion, and can leave a molecule unbound on those structures, which acts as a false barrier to its landing, so its kinetics means little for bulky precursors.", "network": "The steps were listed by rule: the loss of each ligand, the scissions of small fragments, chosen transfers of H and of ligands, and the ways to volatile products. A step outside that list may be faster. A metal complex or silane that any of our cycles doses is taken only in the pose in which it lands, even where a step makes it on the face. Some have a form that is lower by 0.2 to about 2 eV, so such a step can be far too slow.", "rates": "Harmonic transition-state theory, on the adsorbates' own modes less a saddle's lowest, with those under 50 cm⁻¹ raised to that, and ideal gases with their full entropy. There's no tunnelling, and equivalent paths count once. Diffusion and a molecule's landing in its adsorbed state are assumed to have no barrier. An atom joins or leaves a solid, with no barrier, as a bare adatom. On a flat face a lone one usually lies well above the solid, so the last ligand may leave more easily at a real step or island. A metal atom can also do so with one of the face's O, as at a kink, and in a further run with one halogen. Either can give etching, which may or may not be real. Where DFT's layers of a compound film's own elements, or of Al or Zn, gather into islands, atoms also pass straight between those and the solids, which can speed etching as well as growth, though a step's values are a lone adatom's. Other atoms first have to leave theirs.", "simulation": "Our own mean-field rate equations, with 15 sites a nm² and nothing fitted to measurements, ran from the clean face for up to 100 cycles. Residues can go on building up for thousands, so even a growth that isn't marked as still changing may later fall, or stop. By-products never return, one with a metal, Si or B but no C or H leaves no faster than its vapour pressure in that functional allows (where it isn't also a reactant, and the calculated solids and 100 Pa of O2 can make it up; RPBE's is often many powers of ten above the others', and can give false etching), and the face keeps its structure. In a cycle, residues stay on top and block the face, and a solid that their chemical potentials favour is only noted. The precursor was also run by itself, on the steps that all its cycles on this face share, and once more with its metal's carbides, nitrides, oxides and phosphides free to grow and one atomic layer of the film within reach. Any carbon of its own can also become graphite, with no barrier, in a third such run, and in no other. In those three its own O, and its N except on a nitride, are crowded as its other fragments are. No other solid has a surface of its own, so the model can miss the growth of an oxide that ends a real window. The cycles ended sooner only where they repeated exactly, or were very slow to integrate. Any others are marked as still changing if their deposit varied by over 5% plus 0.005 atoms a nm² in the last 30, unless they swing. A swing's mean can depend on the time steps. The metal and each calculated compound of the film's two elements can grow, with no barrier to nucleation or to mixing, though a bare metal atom reaches a compound only through its pure solid, and one atomic layer of the earlier film can react in each cycle, or in the whole of a reactant's run by itself. Many windows rest on that depth. Si or B that nothing takes up stays adsorbed, so its dose limits itself by assumption. Bare foreign adatoms that are under 1e-20 a site name no solid, unless the face also holds islands of them, or bare carbon chains. A gas whose solids weren't calculated is assumed to have another halide's vapour pressure: TiI3 takes TiBr3's. In rev-vdW-DF2 at 300 °C, 37 pairs of one metal's like chlorides, bromides and iodides, of which at least one was under 100 Pa, differed by a mean 0.8 powers of ten (6% of the free energy of vaporisation), and Mo's and Rh's fluorides by up to 4.", "crowding": "A fragment's binding weakens as in DFT's layers of it, or of one with the same two or more atoms other than H, and steeply beyond the densest, which a small cell can make too sharp for a large ligand. Any other, and NH3, is raised by the layer's spreading pressure times its van der Waals footprint, and if it's volatile by at most its binding. Any attraction in DFT's layers is left out, unless single atoms gather into islands. A gas with a calculated vapour pressure counts as volatile above 1e-4 Pa, a sharp switch that can itself start or stop the growth. Only this cycle's own layers lend their curves, so another cycle on this face may crowd the same fragment differently. A molecule that may lie on top of the layer takes almost no room, so one that evaporates slowly can pile up past a layer. A metal complex's saddle is raised as its reactants are, and any other by the mean of its two sides. There are no hydrogen bonds between unlike species, so NH3 and H2O are hindered too much. In 5678 of our rev-vdW-DF2 calculations of a fragment or a saddle in a layer of another, made after this rule was chosen, the mean rise was 0.52 eV, and 0.80 eV by this rule, whose mean error was 0.50 eV (77% of the rises' mean size). 40% of those layers were of O, CO, Cl or F, and 75% on pure metals. A full layer can jam, since a step's products need their whole size in it, which can give a false lack of growth. Growth can be very sensitive to those sizes: making one residue 7% smaller cut one cycle's a hundredfold, and giving fragments that differ only in H their own sizes, in place of one, moved some onsets by over 200 K, in several functionals alike. The model also assumes that H crowds only H, that bare metal atoms crowd only each other, that a co-reactant's own O, N, halogen, Si, B, Al or Zn species crowd only each other (but for O beside a halide or oxide precursor), and that all the rest crowd each other. In DFT's layers those groups do crowd each other. The assumption stands in for a real layer's defects and for reactions on top of it, so the groups' amounts can add up to more than a real face holds. One further run has a single group."}, "checks_against_measurements": ["This model missed our pass mark against published processes (70% of each outcome right, and temperatures within 50 K, better than guessing their median and 75% in order). So did an earlier version, whose cases guided its changes. It ran at its own doses, on flat faces, and is fitted to no case, but wasn't built blind to any. Growth counted, self-limited or not, at any temperature that the paper tried, unless one foreign solid stayed favoured. The figures are rev-vdW-DF2's. Its new cases are too few for a pass. Of 6 processes that grew the metal, it grew it in 3, but all of those are just old cases with one more dose. In 6 that grew an oxide or a nitride, it grew no metal, but nothing else either. For 7 precursors, its temperatures of decomposition were a mean 219 K from the published ones (42% of the absolute temperature; +162 K with its sign), or 120 K (23%; +40 K) if their carbon can become graphite, against 85 K for guessing their median. Many of the published ones are only upper bounds, and one is disputed. On the old cases, which are no test of the changes, it grew the metal in 19 of the 24 that did (RPBE in 4, and rev-vdW-DF2 in 2 if every adsorbate crowds every other), and wrongly in 3 of the 11 that didn't. It was off by 78 K (16%; +58 K) in 18 lowest reported temperatures of growth, against 47 K for guessing, and by 267 K (50%; +255 K) in 8 of decomposition, or 126 K (24%; +37 K) with graphite, against 86 K. Temperatures outside 50 to 650 °C count as those ends, and without graphite 9 of the 15 precursors didn't decompose below 650 °C. Most of the processes that grew the metal burn the ligands of Ru, Rh or Ir, and none confirms the model's growth from a chloride, or of a silicide or an aluminide.", "The model also missed our pass mark on published processes for Co, Cu, Ni, Pt, W and four nitrides, with no silicide or aluminide among them. They were listed beforehand, but the model was then changed after runs on closely related cycles, and a few weren't calculated. In rev-vdW-DF2 it grew the metal in 13 of 15 that did (7 if every adsorbate crowds every other, and 4 in RPBE), though two of those were only a Cu precursor's own decomposition. The count stayed at 13 until more of nitrogen's steps were added, which made it 14, but that came after these results had been seen, so the gain is no test. It grew the metal in just 2 of 12 more that had been set aside as poorer tests. It grew a conducting nitride in 2 of 10 that did, and only from 450 °C. Of 28 that gave an oxide, another nitride or nothing, it wrongly grew the conductor in 11 (4 with that crowding), and nothing in 14. With O₂ or O₃ as the only co-reactant, all 12 processes of Co, Cu, Ni and W really gave oxides, but it gave the metal in 7. It was off by a mean 122 K (23% of the absolute temperature; +89 K with its sign) in 11 lowest reported temperatures of growth, most of all on the nitrides, against 79 K for guessing their median. In 11 temperatures of decomposition, many only bounds and none on Cu or Ni, it was off by 264 K (51%; +264 K), or 135 K (26%; +84 K) with graphite, against 66 K. Those figures count as 650 °C the 2 that didn't grow below that, and the 7 that didn't decompose (1 with graphite).", "Against the tabulated enthalpies of 26 whole reactions of 12 precursors (halides, carbonyls and RuO₄), for each molecule of precursor, the mean absolute error was 1.57 eV (47% of the mean size) in rev-vdW-DF2, 1.59 (47%) in r²SCAN+rVV10, 1.94 (57%) in optB88-vdW and 1.76 (52%) in RPBE. Every one was too far uphill in every method, so the methods' spread doesn't show this error. VASP repeated three of them in all but RPBE, and was a further 0.05 to 0.36 eV uphill (2% to 13% of the error). In rev-vdW-DF2, 93 differences between them of over 0.3 eV (5.1 on average) were 15% off, and 95% had the right sign. So rev-vdW-DF2 missed our pass mark (0.5 eV and 15%). For 3 that burn two precursors' ligands, the mean absolute error was 5.53 eV (8.9% of the mean size) in rev-vdW-DF2, 4.46 (7.1%) in r²SCAN+rVV10, 5.67 (9.1%) in optB88-vdW and 4.88 (7.8%) in RPBE. So rev-vdW-DF2 missed our pass mark (the same).", "Against 15 barriers of small molecules on Ru, Rh, Ir and NiAl, derived from measurements (three are those of functionals that match molecular beams, one of them RPBE), the mean absolute error was 0.41 eV (46% of the mean size) in rev-vdW-DF2, 0.50 (55%) in r²SCAN+rVV10, 0.35 (39%) in optB88-vdW and 0.16 (18%) in RPBE. On average rev-vdW-DF2 put the 7 from the gas 0.56 eV (77%) too low, the 5 splittings on the surface 0.29 eV (31%) too low and the 3 recombinations 0.28 eV (22%) too high. In rev-vdW-DF2, 29 differences between them of over 0.2 eV (0.87 on average) were 58% off, and 86% had the right sign. So rev-vdW-DF2 missed our pass mark (0.2 eV and 25%, with differences under 50% off and 85% right in sign). RPBE met it. Trends between faces are barely tested. No measured case had a halogen, a precursor or a large ligand, or was on Mo or a silicide.", "Against 9 binding energies of H, O and small molecules on Ru, Rh and Ir, derived from measurements, the mean absolute error was 0.33 eV (29% of the mean size) in rev-vdW-DF2, 0.49 (43%) in r²SCAN+rVV10, 0.33 (29%) in optB88-vdW and 0.29 (25%) in RPBE. In rev-vdW-DF2, all of them were too strong. RPBE's error is mostly that of NH₃ and two alkanes, which it binds too weakly or not at all. In rev-vdW-DF2, 7 differences between them of over 0.2 eV (0.61 on average) were 25% off, and 100% had the right sign. So rev-vdW-DF2 missed our pass mark (0.2 eV and 25%, with differences under 50% off and 85% right in sign). Trends between faces are barely tested. No measured case had a halogen, a precursor or a large ligand, or was on Mo or a compound."], "this_network": {"fragments": 25, "steps": {"with a saddle": 22, "with no saddle on their lowest proposed path": 6, "with an estimated top": 2, "dropped, since a fragment of theirs falls apart by itself": 2, "left out for want of a value": 1}, "layers": 6, "left_out": ["SiI* + H* → HI* + Si*"]}, "how_steps_are_given": "Each functional's list is the reaction energy and the barrier (electronic, in eV), and log10 of the rate constant per second at 200, 300 and 400 °C. All are for the bare face, and count from reactants that lie apart, so crowding changes them. A rate is the constant times each reactant's coverage, and a landing's is for one site at its dose's pressure. The bonds and the prefactor are rev-vdW-DF2's, and the prefactor goes with the electronic barrier at 300 °C. The lists of fastest steps rank only scissions, chosen transfers and desorption, and not additions or most other reverse steps, which may be faster.", "cycle": {"simulation": "rev-vdW-DF2's at 375 °C", "outcome": "self-limited growth", "its last cycle's balance for each Ti atom, to two figures, without traces but with side reactions, which an endless supply of gas can make huge": "1.2 TiI4(g) + 330 SiH2I2(g) → TiSi2(s) + 0.24 TiI3(g) + 3.7 SiI4(g) + 0.26 SiHI3(g) + 320 SiI2(g) + 330 H2(g) + 0.55 HI(g)", "doubt": "For its gases to leave at 375 °C, the model's crowding has to weaken their binding: SiI4's by at least 2.0 eV and TiI3's by at least 2.1 eV. On a real face they may stay, or react in another way.", "route": "One closed route along that cycle's net flows, for one unit of TiSi2. Others run beside it, so its net reaction needn't be the balance.", "net": {"reaction": "TiI4(g) + 6 SiH2I2(g) → TiSi2(s) + 4 SiI4(g) + 6 H2(g)", "electronic energy, and free energy at 200, 300 and 400 °C with each gas at 1 bar, in eV": {"rev-vdW-DF2": [-0.24, -1.24, -1.41, -1.59], "r²SCAN+rVV10": [0.14, -0.86, -1.03, -1.21], "optB88-vdW": [0.3, -0.7, -0.87, -1.05], "RPBE": [0.87, -0.12, -0.29, -0.48]}, "agreement": "The functionals agree on the sign at 300 °C, where they differ by up to 1.12 eV, or 124% of its mean size.", "by_other_methods": {"about": "Enthalpy at 298 K, partly from measurement. The gases and the solid's free atoms are in each method, in Gaussians, with rev-vdW-DF2's vibrations. The atoms condense by their elements' measured enthalpies of sublimation (CRC Handbook, 2000), and a compound forms from its elements in rev-vdW-DF2. It has no spin–orbit coupling, whose lowering of a heavy atom would put deposition further downhill. No rate or simulation uses it. Against the tabulated enthalpies of 12 reductions of gaseous halides and oxides by H₂, the mean absolute error was 0.46 eV (20% of the mean size) in ωB97M-V, 0.55 (23%) in ωB97M(2) and 0.35 (15%) in CCSD(T). So ωB97M-V missed our pass mark (0.5 eV and 15%). On the 26 reactions by which the slabs' methods were checked, the mean absolute error was 0.72 eV (21% of the mean size) in ωB97M-V, 0.85 (25%) in ωB97M(2) and 0.32 (9.4%) in CCSD(T). On the 3 that burn ligands, the mean absolute error was 1.68 eV (2.7% of the mean size) in ωB97M-V, 1.68 (2.7%) in ωB97M(2) and 0.32 (2.1%) in CCSD(T) (on the 1 that gave a value). No scored case had Rh or Ir.", "enthalpy_at_25_°C_eV": {"CCSD(T)": -0.69, "ωB97M-V": -1.24, "ωB97M(2)": -0.43}}}, "doses": [{"dose": "TiI4", "sum": "TiI4(g) + 2 Si* → TiSi2(s) + 4 I*", "steps": [{"step": "TiI4(g) → TiI4*", "rev-vdW-DF2": [-4.06, 0.0, 3.5, 3.5, 3.5], "r²SCAN+rVV10": [-4.24, 0.0, 3.5, 3.5, 3.5], "optB88-vdW": [-3.95, 0.0, 3.5, 3.5, 3.5], "RPBE": [-1.98, 0.0, 3.5, 3.5, 3.5]}, {"step": "TiI4* → TiI3* + I*, with no saddle by assumption", "note": "Many starts of TiI4* fell apart as they relaxed on the learned potential PET-MAD, so the simulation lets it split and rejoin with no saddle, beside any path that has one. DFT didn't test that.", "reaction_energy_eV": {"rev-vdW-DF2": -0.58, "r²SCAN+rVV10": -0.61, "optB88-vdW": -0.66, "RPBE": -0.87}}, {"step": "TiI3* → TiI2* + I*", "rev-vdW-DF2": [-0.24, 0.16, 10.8, 11.1, 11.4], "r²SCAN+rVV10": [-0.24, 0.15, 10.9, 11.2, 11.4], "optB88-vdW": [-0.33, 0.14, 11.1, 11.3, 11.5], "RPBE": [-0.48, 0.1, 11.5, 11.7, 11.8], "bonds_at_the_saddle": "Ti–I 3.61 Å", "log10_prefactor": 12.6}, {"step": "TiI2* → TiI* + I*", "rev-vdW-DF2": [0.66, 0.76, 4.4, 5.8, 6.8], "r²SCAN+rVV10": [0.69, 0.82, 3.7, 5.2, 6.3], "optB88-vdW": [0.64, 0.77, 4.3, 5.8, 6.8], "RPBE": [0.63, 0.76, 4.4, 5.8, 6.8], "bonds_at_the_saddle": "Ti–I 4.04 Å", "log10_prefactor": 12.5}, {"step": "TiI* → Ti* + I*", "rev-vdW-DF2": [0.69, 0.69, 4.8, 6.1, 7.0], "r²SCAN+rVV10": [0.78, 0.78, 4.1, 5.5, 6.5], "optB88-vdW": [0.67, 0.68, 4.9, 6.2, 7.1], "RPBE": [0.69, 0.69, 4.8, 6.1, 7.0], "bonds_at_the_saddle": "Ti–I 3.93 Å", "log10_prefactor": 12.2}, {"step": "Ti* → Ti(s)", "reaction_energy_eV": {"rev-vdW-DF2": -0.28, "r²SCAN+rVV10": -0.21, "optB88-vdW": -0.27, "RPBE": -0.27}}, {"step": "1/2 Ti(s) + Si* → 1/2 TiSi2(s)", "times": "2", "reaction_energy_eV": {"rev-vdW-DF2": -0.21, "r²SCAN+rVV10": -0.22, "optB88-vdW": -0.13, "RPBE": -0.18}}]}, {"dose": "SiH2I2", "sum": "6 SiH2I2(g) + 4 I* → 4 SiI4(g) + 6 H2(g) + 2 Si*", "steps": [{"step": "SiH2I2(g) → SiH2I2*", "times": "6", "rev-vdW-DF2": [-2.29, 0.0, 4.7, 4.6, 4.6], "r²SCAN+rVV10": [-2.24, 0.0, 4.7, 4.6, 4.6], "optB88-vdW": [-2.28, 0.0, 4.7, 4.6, 4.6], "RPBE": [-0.97, 0.0, 4.7, 4.6, 4.6]}, {"step": "SiH2I2* → SiH2I* + I*, with no saddle by assumption", "times": "6", "note": "Many starts of SiH2I2* fell apart as they relaxed on the learned potential PET-MAD, so the simulation lets it split and rejoin with no saddle, beside any path that has one. DFT didn't test that.", "reaction_energy_eV": {"rev-vdW-DF2": -1.09, "optB88-vdW": -1.1, "RPBE": -1.15}}, {"step": "SiH2I* → SiH2* + I*", "times": "6", "note": "Its lowest proposed path had no saddle. Any further barrier is the height of a pose on that path over the lowest one.", "rev-vdW-DF2": [-0.71, 0.0, 13.0, 13.1, 13.1], "r²SCAN+rVV10": [-0.92, 0.0, 13.0, 13.1, 13.1], "optB88-vdW": [-0.72, 0.0, 13.0, 13.1, 13.1], "RPBE": [-0.81, 0.0, 13.0, 13.1, 13.1], "log10_prefactor": 13.1}, {"step": "SiH2* → SiH* + H*", "times": "6", "rev-vdW-DF2": [0.02, 0.31, 10.5, 11.0, 11.4], "r²SCAN+rVV10": [0.13, 0.35, 10.1, 10.7, 11.1], "optB88-vdW": [0.03, 0.34, 10.2, 10.7, 11.2], "RPBE": [0.09, 0.32, 10.4, 10.9, 11.3], "bonds_at_the_saddle": "Si–H 2.15 Å", "log10_prefactor": 13.7}, {"step": "SiH* → Si* + H*", "times": "6", "rev-vdW-DF2": [-0.06, 0.19, 11.5, 11.9, 12.1], "r²SCAN+rVV10": [-0.04, 0.22, 11.2, 11.6, 11.8], "optB88-vdW": [-0.04, 0.22, 11.2, 11.6, 11.8], "RPBE": [-0.04, 0.19, 11.6, 11.9, 12.1], "bonds_at_the_saddle": "Si–H 1.98 Å", "log10_prefactor": 13.5}, {"step": "Si* + I* → SiI*", "times": "4", "note": "Its lowest proposed path had no saddle. Any further barrier is the height of a pose on that path over the lowest one.", "rev-vdW-DF2": [0.51, 0.51, 7.5, 8.6, 9.3], "r²SCAN+rVV10": [0.52, 0.52, 7.4, 8.5, 9.2], "optB88-vdW": [0.56, 0.56, 7.0, 8.1, 8.9], "RPBE": [0.53, 0.54, 7.3, 8.4, 9.1], "log10_prefactor": 13.1}, {"step": "SiI* + I* → SiI2*", "times": "4", "note": "In DFT further bonds parted beyond its top.", "rev-vdW-DF2": [1.29, 1.29, -0.7, 1.7, 3.5], "r²SCAN+rVV10": [1.4, 1.4, -1.9, 0.8, 2.7], "optB88-vdW": [1.26, 1.26, -0.4, 2.0, 3.8], "RPBE": [1.21, 1.21, 0.1, 2.4, 4.1], "bonds_at_the_saddle": "Si–I 2.84 Å", "log10_prefactor": 13.1}, {"step": "SiI2* + I* → SiI3*", "times": "4", "rev-vdW-DF2": [0.37, 0.4, 8.4, 9.1, 9.6], "r²SCAN+rVV10": [0.46, 0.51, 7.2, 8.2, 8.8], "optB88-vdW": [0.44, 0.46, 7.8, 8.6, 9.2], "RPBE": [0.53, 0.56, 6.6, 7.7, 8.4], "bonds_at_the_saddle": "I–Si 3.16 Å", "log10_prefactor": 12.6}, {"step": "SiI3* + I* → SiI4(g)", "times": "4", "note": "No minimum was found for SiI4*, whose pieces stand for it.", "rev-vdW-DF2": [4.29, 4.29, -28.5, -20.7, -15.3], "r²SCAN+rVV10": [4.25, 4.25, -28.1, -20.4, -15.0], "optB88-vdW": [4.36, 4.36, -29.1, -21.2, -15.7], "RPBE": [2.66, 2.66, -11.1, -6.3, -3.0], "log10_prefactor": 17.1}, {"step": "2 H* → H2*", "times": "6", "rev-vdW-DF2": [0.09, 0.53, 7.7, 8.7, 9.4], "r²SCAN+rVV10": [0.08, 0.51, 8.0, 8.9, 9.5], "optB88-vdW": [0.07, 0.58, 7.2, 8.2, 9.0], "RPBE": [0.02, 0.5, 8.0, 8.9, 9.6], "bonds_at_the_saddle": "H–H 1.12 Å", "log10_prefactor": 13.3}, {"step": "H2* → H2(g)", "times": "6", "rev-vdW-DF2": [0.39, 0.39, 10.4, 10.9, 11.3], "r²SCAN+rVV10": [0.43, 0.43, 9.9, 10.5, 11.0], "optB88-vdW": [0.38, 0.38, 10.4, 11.0, 11.3], "RPBE": [0.17, 0.17, 12.7, 12.8, 12.9], "log10_prefactor": 14.3}]}]}, "competing_reactions": {"fastest_steps_of_each_reactant_and_ligand": {"TiI4*": [{"step": "TiI4* → TiI3* + I*", "rev-vdW-DF2": [-0.58, 0.04, 12.2, 12.2, 12.3], "r²SCAN+rVV10": [-0.61, 0.05, 12.1, 12.2, 12.2], "optB88-vdW": [-0.66, 0.01, 12.5, 12.5, 12.5], "RPBE": [-0.87, 0.0, 12.6, 12.6, 12.6], "bonds_at_the_saddle": "Ti–I 3.20 Å", "log10_prefactor": 12.6}, {"step": "TiI4* + H* → TiI3* + HI*", "note": "Its lowest proposed path only rose, with no saddle, so the barrier is a lower bound for that path.", "rev-vdW-DF2": [0.93, 1.32, 0.3, 2.7, 4.4], "r²SCAN+rVV10": [0.97, 1.34, 0.1, 2.6, 4.3], "optB88-vdW": [0.89, 1.3, 0.5, 2.9, 4.5], "RPBE": [0.57, 1.15, 2.1, 4.2, 5.6], "log10_prefactor": 14.3}, {"step": "TiI4* + SiI3* → TiI3* + SiI3* + I*", "note": "Its top isn't a converged saddle, but is held where a learned potential's was. No minimum was found for SiI4*, whose pieces stand for it.", "rev-vdW-DF2": [-0.58, 0.5, 2.6, 4.1], "r²SCAN+rVV10": [-0.61, 1.25, -0.7, 1.6, 3.2], "optB88-vdW": [-0.66, 1.1, 0.9, 2.9, 4.4], "RPBE": [-0.87, 1.21, -0.3, 2.0, 3.5], "log10_prefactor": 12.6}, {"step": "TiI4* → TiI4(g)", "rev-vdW-DF2": [4.06, 4.06, -24.5, -17.2, -12.1], "r²SCAN+rVV10": [4.24, 4.24, -26.5, -18.8, -13.4], "optB88-vdW": [3.95, 3.95, -23.3, -16.2, -11.2], "RPBE": [1.98, 1.98, -2.4, 1.1, 3.5], "log10_prefactor": 18.5}], "SiH2I2*": [{"step": "SiH2I2* → SiH2I* + I*", "rev-vdW-DF2": [-1.09, 0.08, 11.6, 11.7, 11.8], "r²SCAN+rVV10": [0.04, 12.1, 12.1, 12.2], "optB88-vdW": [-1.1, 0.1, 11.4, 11.6, 11.7], "RPBE": [-1.15, 0.07, 11.8, 11.9, 12.0], "bonds_at_the_saddle": "I–Si 3.33 Å", "log10_prefactor": 12.5}, {"step": "SiH2I2* → SiHI2* + H*", "rev-vdW-DF2": [-0.53, 0.33, 10.3, 10.9, 11.2], "r²SCAN+rVV10": [-0.53, 0.36, 10.1, 10.6, 11.1], "optB88-vdW": [-0.48, 0.4, 9.6, 10.3, 10.7], "RPBE": [-0.51, 0.37, 10.0, 10.6, 11.0], "bonds_at_the_saddle": "Si–H 2.12 Å", "log10_prefactor": 13.8}, {"step": "SiH2I2* → SiH2I2(g)", "rev-vdW-DF2": [2.29, 2.29, -6.8, -2.7, 0.1], "r²SCAN+rVV10": [2.24, 2.24, -6.3, -2.3, 0.5], "optB88-vdW": [2.28, 2.28, -6.8, -2.7, 0.2], "RPBE": [0.97, 0.97, 7.2, 8.8, 10.0], "log10_prefactor": 17.4}]}, "the_precursor_alone": {"about": "One dose and purge of the precursor on the clean face at 400 °C, in rev-vdW-DF2's simulation.", "gases_given_off_less_taken_up_per_nm2": {"TiI4(g)": -3.5, "TiI3(g)": 1.2}, "left_on_each_nm2": {"SiI*": 4.1, "I*": 2.2, "TiI2*": 0.92, "TiI3*": 0.67, "Si*": 0.29}, "doubt": "For its gases to leave at 400 °C, the model's crowding has to weaken their binding: TiI3's by at least 2.0 eV. On a real face they may stay, or react in another way.", "one_of_its_routes": "TiI4(g) → TiI3(g) + I*", "steps": [{"step": "TiI4(g) → TiI4*", "values": "as above"}, {"step": "TiI4* → TiI3* + I*, with no saddle by assumption", "values": "as above"}, {"step": "TiI3* → TiI3(g)", "rev-vdW-DF2": [4.66, 4.66, -30.2, -21.8, -15.9], "r²SCAN+rVV10": [4.65, 4.65, -30.1, -21.7, -15.8], "optB88-vdW": [4.57, 4.57, -29.2, -21.0, -15.2], "RPBE": [2.96, 2.96, -12.1, -6.8, -3.1], "log10_prefactor": 19.2}]}, "by_thermodynamics": {"about": "Each reactant's most favourable overall reaction by itself or with the film, whatever its rate, among the calculated solids and this network's gases, by rev-vdW-DF2's free energy at 300 °C.", "TiI4": "none", "SiH2I2": {"reaction": "1/2 TiSi2(s) + SiH2I2(g) → 2 Si(s) + 1/2 TiI4(g) + H2(g)", "electronic energy, and free energy at 200, 300 and 400 °C with each gas at 1 bar, in eV": {"rev-vdW-DF2": [-0.34, -0.53, -0.57, -0.6], "r²SCAN+rVV10": [-0.32, -0.51, -0.55, -0.59], "optB88-vdW": [-0.55, -0.74, -0.78, -0.82], "RPBE": [-0.18, -0.37, -0.41, -0.44]}, "agreement": "The functionals agree on the sign at 300 °C, where they differ by up to 0.37 eV, or 64% of its mean size."}}, "decomposition_in_the_gas": {"method": "Single points in Gaussian bases in our DFT code, on PBE0-D3(BJ) structures, for the single steps that a search with the learned potential OrbMol-v2 found likeliest. Saddles have transition-state theory's rates, and bonds that break without one a ceiling, from rejoining at every collision. The rates are for 10 Pa of the vapour in 100 Pa of N2, and are forward ones alone, so less is lost where the products rejoin. Surfaces, chains and routes of several steps aren't counted, and can be far faster. Against 5 measured rates of silanes' and aluminium alkyls' eliminations at high pressure, the rates were off by a mean factor of 18.1 in ωB97M-V, 19.8 in PBE0-D3(BJ) and 86.0 in r²SCAN-D4. As free-energy barriers, in ωB97M-V, 8 differences between them of over 0.2 eV (0.68 on average) were 29% off, and 100% had the right sign. So ωB97M-V missed our pass mark (tenfold, with differences under 50% off and 85% right in sign). No transition metal's rate was checked, nor the slowing at low pressure. These rates aren't in the simulation.", "TiI4": {"fastest_at_400_°C": "TiI4 → TiI3 + I", "doubts": ["Some of these results are doubtful; see the notes after them."], "log10 of a ceiling on the calculated channels' forward rate per second at 200, 300 and 400 °C": {"ωB97M-V": [-5.8, -2.7, -0.6], "PBE0-D3(BJ)": [-9.5, -5.7, -3.1], "r²SCAN-D4": [-12.3, -7.9, -4.9], "ωB97M(2)": [-12.8, -8.3, -5.2], "CCSD(T)": [-11.4, -7.2, -4.3]}, "notes_on_the_results": {"doubts": ["ωB97M-V's energy of TiI4 → TiI3 + I is 59 kJ/mol below CCSD(T)'s 280 (both electronic), so the main value is unsure."]}}, "SiH2I2": {"fastest_at_400_°C": "SiH2I2 → SiHI + HI", "log10 of the calculated channels' forward rate per second at 200, 300 and 400 °C": {"ωB97M-V": [-13.2, -8.7, -5.7], "PBE0-D3(BJ)": [-14.2, -9.5, -6.2], "r²SCAN-D4": [-14.1, -9.3, -6.1], "ωB97M(2)": [-13.8, -9.3, -6.1], "CCSD(T)": [-13.5, -9.0, -5.8]}}}}, "simulated_growth": {"about": "Simulated every 25 °C. Growth is the metal's atoms a nm² in the last cycle, and counts from 0.15. It's unlimited, as in chemical vapour deposition, if it's over 30 or if a dose of the precursor by itself still deposits over a quarter as much after 200 to 1,900 s of it, on the shared steps, which lack any traps or routes that this cycle's add. That deposit may then still be changing, by tenfold or more. What one reactant deposits otherwise is named at about that share, and etching is a net loss of the metal. Such rates assume an endless supply of gas. Self-limited growth needn't be saturated, since the cycle may clear the residues that stop a reactant by itself. A window is where growth is self-limited, the metal's share of the deposit is within 9 at.% of the film's, the precursor doesn't go on depositing with its residues, and no foreign solid is named. One is named only if it's favoured at the end of every dose (in unlimited growth, of the precursor's), among the elements and the incomplete set of compounds, nearly all binary, that were calculated. The face also has to hold over one atom a nm² of each of its foreign elements, even if only in whole ligands, so a solid may be favoured within a window too. Of several, the one that gains most for each of its atoms is named, though another may be more stable. Where the cycles swing, and no solid passes that test in all of them, one that passes it in over half of them is named. All four functionals put every checked deposition from a halide, a carbonyl or RuO4 too far uphill, by about half of its enthalpy's mean size, so a lack of growth, or etching, may be false even where they agree.", "doubt": "Up to 400 °C the film is etched as TiI3 (which is assumed to be as volatile as TiBr3) in only some functionals (375 to 400 °C in RPBE), so that may be their error. Near or below the simulated amounts of Si*, DFT's layers rebuild the face or react, so their saturation is unsure, and a real face may go on reacting. Whether rev-vdW-DF2 has a window rests on which adsorbates are assumed to crowd each other.", "rev-vdW-DF2": {"°C": [100, 150, 200, 250, 300, 350, 400], "Ti in a cycle": [0, 0, 0, 0, 0.021, 1.9, 2.4], "Si in a cycle": [0, 0, 0, 0, 0.041, 3.8, 4.7], "Ti from the precursor alone": [0, 0, 0, 0, 0.0053, -0.0093, -0.044], "at_325_°C_where_the_cycles_give_no_growth": {"left_on_each_nm2": {"Si*": 16, "I*": 4.4, "TiI3*": 0.37, "TiI2*": 0.1}, "most_limiting_step": "TiI* → Ti* + I*, in the dose and purge of TiI4. Its barrier on the bare face is 0.69 eV. Made ten times faster both ways, it raises the growth a few cycles later from 0.13 to 2.2, the most of 14 tried that pile up no residue. Over the last 20 of 200 more cycles the mean growth is 2.2 with that haste, and 0.13 without. It makes a bare adatom, which real growth may not need."}}, "r²SCAN+rVV10": {"outcomes": {"50 to 350 °C": "no growth of TiSi2", "375 to 450 °C": "self-limited growth", "475 °C": "no growth of TiSi2", "500 to 650 °C": "etching; a dose converts or removes nearly all of the main solid within reach, so the amounts may depend on that assumed depth"}, "°C": [100, 150, 200, 250, 300, 350, 400], "Ti in a cycle": [0, 0, 0, 0, 0, 0.039, 1.3], "Si in a cycle": [0, 0, 0, 0, 0, 0.078, 2.6], "Ti from the precursor alone": [0, 0, 0, 0, -0.027, "etches all within reach", "etches all within reach"], "at_350_°C_where_the_cycles_give_no_growth": {"left_on_each_nm2": {"Si*": 15, "I*": 5.4}, "most_limiting_step": "TiI* → Ti* + I*, in the dose and purge of TiI4. Its barrier on the bare face is 0.78 eV. Made ten times faster both ways, it raises the growth a few cycles later from 0.039 to 0.42, the most of 18 tried that pile up no residue. Over the last 20 of 200 more cycles the mean growth is 0.42 with that haste, and 0.039 without. It makes a bare adatom, which real growth may not need."}}, "optB88-vdW": {"°C": [100, 150, 200, 250, 300, 350, 400], "Ti in a cycle": [0, 0, 0, 0, 0.015, 1.4, 2.2], "Si in a cycle": [0, 0, 0, 0, 0.03, 2.8, 4.5], "Ti from the precursor alone": [0, 0, 0, 0, 0, -0.029, "etches all within reach"], "where_the_layer_swings_from_cycle_to_cycle_so_that_the_last_ones'_mean_is_given": "275 °C", "at_325_°C_where_the_cycles_give_no_growth": {"left_on_each_nm2": {"Si*": 15, "I*": 5.0, "TiI3*": 0.14, "TiI2*": 0.084}, "most_limiting_step": "TiI* → Ti* + I*, in the dose and purge of TiI4. Its barrier on the bare face is 0.68 eV. Made ten times faster both ways, it raises the growth a few cycles later from 0.12 to 1.9, the most of 14 tried that pile up no residue. Over the last 20 of 200 more cycles the mean growth is 1.9 with that haste, and 0.12 without. It makes a bare adatom, which real growth may not need."}}, "RPBE": {"outcomes": {"50 to 250 °C": "no growth of TiSi2", "425 to 650 °C": "etching; a dose converts or removes nearly all of the main solid within reach, so the amounts may depend on that assumed depth"}, "°C": [100, 150, 200, 250, 300, 350, 400], "Ti in a cycle": [0, 0, 0, 0.025, 0.69, 0.37, -3.9], "Si in a cycle": [0, 0, 0, 0.051, 1.4, 0.73, -7.9], "Ti from the precursor alone": [0, 0, 0, -0.067, "etches all within reach", "etches all within reach", "etches all within reach"], "at_250_°C_where_the_cycles_give_no_growth": {"left_on_each_nm2": {"Si*": 14, "I*": 4.7}, "most_limiting_step": "TiI* → Ti* + I*, in the dose and purge of TiI4. Its barrier on the bare face is 0.69 eV. Made ten times faster both ways, it raises the growth a few cycles later from 0.025 to 0.15, the most of 14 tried that pile up no residue. Over the last 20 of 200 more cycles the mean growth is 0.15 with that haste, and 0.025 without. It makes a bare adatom, which real growth may not need."}}, "rev-vdW-DF2, if every adsorbate crowds every other": {"50 to 400 °C": "no growth of TiSi2", "425 to 450 °C": "self-limited growth", "475 to 650 °C": "no growth of TiSi2"}}, "one_simulated_cycle": {"about": "Cycle 3 of rev-vdW-DF2's simulation at 375 °C, on each nm². Only the largest amounts are given.", "doses": [{"dose": "TiI4", "gases_given_off_less_taken_up": {"TiI4(g)": -2.9, "SiI2(g)": 2.5, "SiI4(g)": 0.77, "TiI3(g)": 0.53}, "left_after_its_purge": {"Si*": 5.9, "I*": 5.3, "SiI*": 1.8, "TiI2*": 0.068}, "change_in_solids": {"TiSi2(s)": 2.0, "TiSi(s)": 0.19}}, {"dose": "SiH2I2", "gases_given_off_less_taken_up": {"SiH2I2(g)": -730, "H2(g)": 730, "SiI2(g)": 720, "SiI4(g)": 7.5, "HI(g)": 1.2, "SiHI3(g)": 0.57, "TiI4(g)": 0.078}, "left_after_its_purge": {"Si*": 15, "I*": 5.4}, "change_in_solids": {"TiSi2(s)": 0.27, "TiSi(s)": -0.19}}]}, "simulated_window_up_to_400_°C": {"rev-vdW-DF2": "350 to 400 °C", "r²SCAN+rVV10": "375 to 400 °C", "optB88-vdW": "350 to 400 °C", "RPBE": "275 to 350 °C", "agreement": "All have one, but no temperature is in all of them.", "rev-vdW-DF2, if every adsorbate crowds every other": "none", "rev-vdW-DF2, if the steps whose tops weren't found have no barrier": "350 to 400 °C", "rev-vdW-DF2, if a metal atom can join or leave the film with one halogen, as at a kink": "200 to 400 °C"}}